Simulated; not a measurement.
{"formula": "KTlCrO4", "space_group": "Cmcm", "property": "band gap", "method": {"name": "HSE06, without phonons or spin–orbit coupling, but for the values that name the coupling", "program": "dft", "known_error": "We have no test on chromates, and in our tests on 35 oxides of other early transition metals with wide gaps, HSE06 lay 1.0 eV above the measured edge of absorption on average."}, "notes": ["The chromate ion also absorbs light below this gap, by an excitation within the ion, so the gap is no edge of absorption.", "The change that spin–orbit coupling makes to the gap is from HSE06 made self-consistent with it.", "Coordinates of k are in the reciprocal axes of the conventional cell."], "values": {"band_gap_eV": 2.82, "gap_type": "indirect", "valence_top_at": "Γ", "conduction_bottom_at": "zone-boundary point k = (0, 1, 0)", "least_direct_gap_eV": 2.85, "least_direct_gap_at": "zone-boundary point k = (0, 1, 0)", "band_gap_with_spin_orbit_eV": 2.78, "gap_type_with_spin_orbit": "indirect, but nearly direct", "least_direct_gap_with_spin_orbit_eV": 2.81}, "structure": {"cell": {"a": 6.254, "b": 10.216, "c": 8.075}, "sites": [["K", "4c", 0, 0.3094, 0.25], ["Tl", "4a", 0, 0, 0], ["Cr", "4c", 0, 0.6451, 0.25], ["O", "8f", 0, 0.2623, 0.5845], ["O", "8g", 0.2148, 0.5508, 0.25]], "relaxed_in": "r²SCAN", "starting_structure": "a calculated one from the Alexandria database"}, "ground_state": {"method": "r²SCAN", "program": "dft", "energy_above_hull_meV_per_atom": 31, "band_gap_eV": 2.02, "band_gap_with_spin_orbit_eV": 1.98, "magnetic_order": "none"}, "run_times": {"this_property": ["HSE06 single point with band energies, 2 runs (14 atoms): 12 s (18 k-points, bands at 1 k-point) and 26 s (48 k-points, bands at 3 k-points) on 16 vCPUs (Intel Xeon).", "HSE06+SOC single point with band energies (14 atoms, 18 k-points, bands at 1 k-point): 87 s on 16 vCPUs (Intel Xeon).", "Together these used 33 vCPU-minutes."]}}